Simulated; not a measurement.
{"property": "adsorption energy", "adsorbate": "B(NMe2)3", "adsorbate_name": "tris(dimethylamino)borane", "adsorbate_formula": "C6H18BN3", "surface": "α-cristobalite SiO₂(101) with 4.9 single silanols per nm²", "series": ["Adsorption of compounds of B on α-cristobalite SiO₂(101) with 4.9 single silanols per nm², changing the ligands", "Adsorption of the compounds M(NMe2)3 on α-cristobalite SiO₂(101) with 4.9 single silanols per nm², changing the central atom M", "Adsorption of B(NMe2)3 on the metals, nitrides and oxides that meet in selective deposition, changing the surface"], "definition": "The energy of the slab with one adsorbate, less those of the relaxed clean slab and the free adsorbate, so that a negative one means binding. It has no zero-point, thermal or spin–orbit term.", "method": "Plane-wave PAW DFT, with a dipole correction and Gaussian smearing of 0.01 eV, extrapolated to none. r²SCAN+rVV10 relaxed the slabs at a cutoff of 570 eV with the Γ point. rev-vdW-DF2, RPBE-D3, HSE06-D3 and ωB97M-V are self-consistent single points on those structures, at 510 eV (570 for ωB97M-V). D3 is the dftd3 library's, with zero damping for RPBE and Becke–Johnson damping for HSE06. The free adsorbate is in a box, at Γ, relaxed from a conformer that the learned potential OrbMol chose. The DFT code's cutoffs are the middle of a smooth edge, and its single points have its search for lower electronic states. The slab's runs have no spin, and that with the adsorbate was tested for a magnetic state.", "slab": "The slab was cut from the bulk crystal, with two sheets of tetrahedra. Its lowest layers are held at the bulk's places, and their cut bonds are capped with H. Its top was annealed with the learned potential PET-MAD-S 1.6, and r²SCAN+rVV10 then chose among several forms. Its cell has 64 O, 32 Si and 16 H, and one adsorbate on one side, which is 0.61 per nm².", "search": "The learned potential PET-MAD with D3 and another learned potential proposed poses from 240 starts and 48 further moves. DFT took a few steps in 10 trials, and went on to relax 4. The search was for the whole molecule, and didn't look for its reactions, whose products may lie much lower. Starts were put in contact, so a barrier may lie between the gas and a structure here.", "known_errors": "Against 14 measured energies of small molecules on hydroxylated silica, r²SCAN+rVV10 failed our check. It missed them by 0.51 eV on average (95% of their mean), mostly binding too strongly, and changes between like cases by 0.30 eV (326%). The other methods' errors in the energies were 83% in rev-vdW-DF2, 78% in RPBE-D3, 101% in HSE06-D3 and 93% in ωB97M-V. All but one of those cases set a powder against the best site of a small patch of glass, which has deep hollows and strained Si. They leave out additions across a Si–O bond, by a rule made after the first results. On quartz, the one crystal, r²SCAN+rVV10's error was 5%. None of those adsorbates had B. In 76 adsorptions of molecules on silicon and, less often, its oxide and nitride, mostly weak ones, the mean differences from our values corrected to CCSD(T) were 8% (0.05 eV) for r²SCAN+rVV10, 10% for rev-vdW-DF2, 12% for ωB97M-V, 15% for RPBE-D3 and 17% for HSE06-D3. In 70 random cases, two searches that were at least as thorough as this one differed by over 0.05 eV in five (by up to 1.2 eV, or about 50%), and in a sixth only one of them found a minimum with the molecule whole. So a lower structure is missed in a few per cent or more. In 25 cases, 1.3 to 2 times the area moved the energy by 0.02 eV on average (1%), and 0.19 at most. In 27 cases on nine crystalline faces, a slab half as thick again moved it by 0.01 eV on average (1%) and 0.08 at most, but on rutile TiO₂(110) the thickness moved it by up to 0.3 eV (12%).", "adsorption_energy_eV": {"r²SCAN+rVV10": -0.84, "rev-vdW-DF2": -0.7, "RPBE-D3": -0.71, "HSE06-D3": -0.79, "ωB97M-V": -0.84}, "agreement": "The 5 functionals agree on the sign. They span 0.14 eV, or 17% of r²SCAN+rVV10's value.", "log10_of_the_desorption_rate_per_s": {"about": "Only an estimate, which takes the binding energy for the barrier. Its prefactor of 1e16 per second is assumed, and could be off by two or three powers of ten. Each 0.1 eV of error in the energy is about another, and r²SCAN+rVV10 mostly binds too strongly, so the true rate is probably higher, and may lie outside the range. A reaction may come first.", "150 °C": {"r²SCAN+rVV10": 6, "range_over_the_functionals": [6, 8]}, "300 °C": {"r²SCAN+rVV10": 9, "range_over_the_functionals": [9, 10]}}, "in_r²SCAN+rVV10": {"geometry": {"about": "A bond here is a distance within 0.4 Å of the sum of two covalent radii, or 0.3 Å with H.", "binding": "No atom of it is within bonding distance of the surface. It accepts 3 hydrogen bonds.", "hydrogen_bonds_ang": [{"surface O–H···N": 1.88}, {"surface O–H···N": 2.07}, {"surface O–H···N": 2.21}], "height_of_its_lowest_C_over_the_outermost_O_ang": 1.71, "its_most_changed_bonds_free_and_adsorbed_ang": {"B–N": [[1.437, 1.455], [1.437, 1.451], [1.437, 1.437]], "C–N": [[1.444, 1.458], [1.444, 1.458], [1.444, 1.457], [1.444, 1.457]]}, "largest_move_in_the_slab_but_for_H_ang": {"O": 0.34}, "shortest_distance_to_its_periodic_images_ang": 6.55}, "parts_of_the_energy_eV": {"straining_the_slab": 0.24, "straining_the_adsorbate": 0.13, "joining_the_two_in_those_shapes": -1.21}, "rVV10's_term_within_the_whole_eV": -0.41, "bader_charges_e": {"net_on_the_adsorbate's_atoms": 0.1, "at_its_closest_bonds_before_and_after": {"surface H (which had bonds to 1 O)": [0.62, 0.62], "adsorbate N (which had bonds to 2 C and 1 B)": [-1.51, -1.5]}}, "dipole_of_the_free_adsorbate_debye": 0.0, "shift_of_the_vacuum_level_on_adsorption_eV": -0.74, "other_relaxed_structures": [{"binding": "No atom of it is within bonding distance of the surface. It accepts 1 hydrogen bond.", "energy_from_the_same_zero_eV": -0.81}], "structure": {"about": "In Å, from the slab's nearest atom, with z along the outward normal.", "cell_ang": [[12.857, 0.0, 0.0], [-2.052, 12.692, 0.0], [0.0, 0.0, 29.0]], "adsorbate": ["B 0.82 0.87 1.94", "C 3.13 0.31 2.82", "N 1.97 0.01 1.99", "C 2.00 -1.38 1.54", "H 3.22 -0.44 3.62", "H 4.05 0.30 2.24", "H 3.02 1.28 3.30", "H 1.17 -1.59 0.87", "H 1.96 -2.08 2.38", "H 2.93 -1.58 0.99", "C -1.67 0.99 1.32", "N -0.50 0.28 1.79", "C -0.88 -0.93 2.51", "H -2.27 0.35 0.66", "H -2.33 1.31 2.14", "H -1.38 1.87 0.75", "H -1.33 -1.67 1.85", "H -1.63 -0.69 3.28", "H -0.02 -1.37 3.01", "C 0.10 3.15 2.74", "N 0.97 2.31 1.93", "C 2.22 3.00 1.63", "H 0.62 3.48 3.65", "H -0.22 4.04 2.20", "H -0.79 2.60 3.05", "H 2.02 3.92 1.08", "H 2.76 3.29 2.54", "H 2.87 2.37 1.03"], "nearest_atoms_of_the_slab": ["H 0.00 0.00 0.00", "H 0.31 3.02 0.10", "H 2.96 0.40 0.05", "H -2.36 3.42 -0.51", "O -0.21 3.68 -0.39", "O 3.84 0.55 -0.32", "O 4.01 -3.12 -0.69", "O 0.35 0.27 -0.87", "H 4.90 -2.88 -0.40", "O -3.29 3.38 -0.78", "O -2.73 1.27 -2.32", "O 1.51 5.26 -1.76", "O 0.95 -1.91 -2.29", "O -3.89 -1.07 -1.75", "O 2.64 1.99 -2.20", "Si 3.99 1.17 -1.80", "Si 0.22 4.29 -1.84", "Si 0.14 -0.52 -2.26", "Si -2.87 -0.29 -2.73", "O -1.40 -0.93 -2.57", "O 5.25 2.18 -1.77", "Si -3.53 2.67 -2.23"]}}, "orbital_levels_from_the_vacuum_eV": {"about": "A thin slab's edges differ from a thick crystal's, and may be those of either face. An empty level within 1.2 eV of the vacuum is left out.", "r²SCAN+rVV10": {"clean_slab_over_the_whole_zone": {"highest_filled": -8.31, "lowest_empty": -1.59}, "free_adsorbate": {"highest_filled": -4.78}, "with_the_adsorbate_on_the_mesh": {"highest_filled": -5.32, "shares_of_those_on_the_adsorbate": [0.95]}}, "HSE06": {"clean_slab_over_the_whole_zone": {"highest_filled": -9.17, "lowest_empty": -1.4}, "free_adsorbate": {"highest_filled": -5.45}, "with_the_adsorbate_on_the_mesh": {"highest_filled": -5.97, "shares_of_those_on_the_adsorbate": [0.95]}}}, "runs_below": "They are those on the slab with its adsorbate, and any that ran out of memory. The references' had like inputs, and are left out with their warnings. The first steps were stopped after six on purpose, which the DFT code can call a failure.", "run_times": ["relaxations with a learned potential, and not DFT (140 atoms): 37 s on one shared H100.", "search for poses with the learned potential PET-MAD-S 1.6.0 and D3 (140 atoms): 1,451 s on 16 vCPUs (Intel Xeon).", "r²SCAN+rVV10 first steps from several poses in the DFT code, 3 runs (140 atoms): 219 to 669 s each on 8 vCPUs (AMD EPYC).", "r²SCAN+rVV10 relaxation, 4 runs (140 atoms): 171 to 520 s each on 8 vCPUs (AMD EPYC, Intel Xeon).", "run in the DFT code that needed more memory, 2 runs: 156 to 253 s each on 8 vCPUs (AMD EPYC, Intel Xeon).", "r²SCAN+rVV10 single point, 2 runs (140 atoms): 104 to 133 s each on 16 vCPUs (AMD EPYC).", "rev-vdW-DF2 and RPBE single points (140 atoms): 63 s on 8 vCPUs (AMD EPYC).", "HSE06 single point (140 atoms): 18 s on one H200.", "ωB97M-V single point (140 atoms): 21 s on one H200."]}